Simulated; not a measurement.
{"formula": "URhGe", "space_group": "Pnma", "property": "Bader charges", "method": {"name": "r²SCAN, with Bader's analysis of the density", "program": "our DFT code", "known_error": "In our tests on over 100 crystals, our DFT code's and VASP's mean charges of an element differed by 0.01 e in the median, and by about 0.3 e at most, in perchlorates, where our DFT code's match a calculation with all the electrons."}, "notes": ["A Bader charge is not an oxidation state: in a salt it's usually smaller, and in an alloy it also counts how the atoms share the space.", "Our own script averages the atoms' charges, and gives any maximum of the density on a bond between two like atoms of a non-metal or metalloid to those atoms.", "Electrons between the atoms, as in an electride, count as an atom's unless the density has a maximum there.", "The values leave out spin–orbit coupling.", "The remaining notes are on the crystal's structure and ground state.", "A partly filled 5f shell has several states in r²SCAN, and a calculation can end in one that is up to 0.1 eV per atom above the lowest, with another gap and another ranking of the magnetic orders. In our tests, r²SCAN's volumes for metals with moments on uranium ran from 4% too small to 7% too large.", "DFT can miss strong correlation in the 5f bands of uranium, so the real states at the Fermi level may be quite different.", "r²SCAN can give a metal moments that are too large, or that the real one lacks, and can choose the wrong order."], "caution": "The crystal's structure or ground state is in some doubt; see the notes after the results.", "values": {"mean_charges_e": {"U": 1.48, "Rh": -1.01, "Ge": -0.47}, "mean_basin_volumes_Å3": {"U": 20.1, "Rh": 19.5, "Ge": 17.4}}, "structure": {"cell": {"a": 6.931, "b": 4.469, "c": 7.373}, "sites": [["U", "4c", 0.0136, 0.25, 0.2085], ["Rh", "4c", 0.2857, 0.25, 0.9229], ["Ge", "4c", 0.1905, 0.25, 0.5879]], "relaxed_in": "r²SCAN", "starting_structure": "a calculated one from the Materials Project"}, "ground_state": {"method": "r²SCAN", "program": "our DFT code", "energy_above_hull_meV_per_atom": 0, "magnetic_order": "antiferromagnetic"}, "notes_on_the_results": {"notes": ["The remaining notes are on the crystal's structure and ground state.", "The ground state's moments on uranium are the spins alone, without the orbital moments that spin–orbit coupling brings. The real moments on uranium, and their order, may be quite different, and in many such metals they vanish.", "In its magnetic order, a distortion strains the crystal by up to 0.4% and shifts atoms by up to 0.02 Å, which is averaged out in the structure that is given."]}, "run_times": {"this_property": ["Our DFT code, r²SCAN single point with Bader charges (24 atoms, 192 k-points, spin-polarised): 3.3 min on 16 vCPUs (AMD EPYC)."]}}